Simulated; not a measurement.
{"formula": "Gd3SbO3", "space_group": "C2/m", "property": "altermagnetism and spin splitting", "method": {"name": "r²SCAN", "program": "dft", "known_error": "Its classing of a given order agreed with a second analysis for all 137 antiferromagnets in our tests, so it is as sure as the calculated order and structure."}, "notes": ["The values leave out spin–orbit coupling.", "The remaining notes are on the crystal's structure and ground state.", "r²SCAN can choose the wrong magnetic order, or give one to a crystal that really has none."], "structure": {"cell": {"a": 13.265, "b": 3.913, "c": 11.856, "beta": 118.58}, "sites": [["Gd", "4i", 0.1195, 0, 0.4423], ["Gd", "4i", 0.1286, 0, 0.8995], ["Gd", "4i", 0.3442, 0, 0.7932], ["Sb", "4i", 0.3796, 0, 0.3188], ["O", "4i", 0.0632, 0, 0.1969], ["O", "4i", 0.3105, 0, 0.5903], ["O", "4i", 0.338, 0, 0.9869]], "relaxed_in": "r²SCAN", "starting_structure": "a measured one from the Crystallography Open Database"}, "values": {"is_altermagnet": false, "largest_spin_moment_within_a_sphere_μB": 6.86}, "ground_state": {"method": "r²SCAN", "program": "dft", "energy_above_hull_meV_per_atom": 13, "magnetic_order": "antiferromagnetic"}, "notes_on_the_results": {"notes": ["In the calculated order, spins are opposed in half of the Gd2–Gd2 pairs at 3.54 Å and in half of the Gd1–Gd3 pairs at 3.62 Å. An element's sites are numbered as they come in the structure. The real crystal's pattern can be another.", "It isn't an altermagnet, since a translation takes one spin's atoms to the other's, which makes the two spins' bands the same at every k-point. None of the orders that were searched is one.", "The remaining notes are on the crystal's structure and ground state.", "At its size, the gap in r²SCAN is typically 20 to 40% too narrow, by our tests, and can be under half the real one."]}}